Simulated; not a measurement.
{"formula": "BaSrNiF6", "space_group": "P-31c", "property": "band gap", "method": {"name": "HSE06, without phonons or spin–orbit coupling", "program": "dft", "known_error": "In our tests on 44 magnetic insulators of 3d metals, HSE06 missed the measured gap, mostly an edge of absorption, by 0.7 eV on average, and was usually too wide."}, "notes": ["The least direct gap is taken within one spin.", "HSE06's band edges were sought on its k-mesh, at points where the ground state's bands lie at or near their edges, and where its own levels pointed to a narrower gap. So a place that symmetry doesn't fix is usually taken from those bands, and is only rough.", "Excitations within a partly filled d shell can absorb light far below this gap.", "Coordinates of k are in the reciprocal axes of the conventional cell.", "The remaining notes are on the crystal's structure and ground state.", "r²SCAN+U can choose the wrong magnetic order, or give one to a crystal that really has none."], "caution": "The crystal's structure or ground state is in some doubt; see the notes after the results.", "values": {"band_gap_eV": 6.5, "gap_type": "between opposite spins", "valence_top_at": "near k = (0.57, −0.29, 0.17)", "conduction_bottom_at": "Γ", "least_direct_gap_eV": 6.56, "least_direct_gap_at": "Γ", "sizes_of_the_largest_moments_within_atomic_spheres_μB": {"Ni": 1.77}}, "structure": {"cell": {"a": 5.859, "c": 10.74}, "sites": [["Ba", "2b", 0, 0, 0], ["Sr", "2c", "1/3", "2/3", 0.25], ["Ni", "2d", "2/3", "1/3", 0.25], ["F", "12i", 0.0487, 0.3826, 0.643]], "relaxed_in": "r²SCAN+U (U = 2.4 eV on Ni)", "starting_structure": "a calculated one from the Alexandria database"}, "ground_state": {"method": "r²SCAN+U", "program": "dft", "energy_above_hull_meV_per_atom": 110, "band_gap_eV": 5.5, "magnetic_order": "ferromagnetic", "kind_of_order_is_decided_in_this_method": false}, "notes_on_the_results": {"notes": ["The valence top is in the minority spin, and the conduction bottom in the other.", "The remaining notes are on the crystal's structure and ground state.", "The magnetic order is undecided, since the lowest states are too close to rank with confidence."]}, "run_times": {"this_property": ["HSE06 single point with band energies (18 atoms, 32 k-points, bands at 3 k-points, spin-polarised): 62 s on 16 vCPUs (AMD EPYC)."]}}